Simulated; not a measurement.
{"material": "A free film of rutile (P4₂/mnm) TiO2 with (101) faces, 6 layers of cations thick, with its lattice free, bare", "series": ["A free film of rutile (P4₂/mnm) TiO2 with (101) faces, 6 layers of cations thick, bare. What changes is the strain.", "A free film of a compound in the phase rutile (P4₂/mnm) with (101) faces, 6 layers of cations thick, with its lattice free, bare. What changes is the compound."], "method": "Plane-wave PAW DFT in VASP 6.6.1, with static nuclei and a 600 eV cutoff, on a neutral periodic film of Ti12O24 with 14 Å of vacuum and a dipole correction. It was cut from the crystal's r²SCAN+rVV10 structure (indexed on a cell of 4.584, 4.584 and 2.951 Å at 90.0°, 90.0° and 90.0°), with a face of 4.584 × 5.451 Å at 90.0°. Energies are on a 2×2 k-mesh that is shifted off Γ. Levels are on a 4×2 one with Γ, which can miss a band's edge, and so are HSE06's energies, as differences from r²SCAN+rVV10's. One-shot HSE06 is HSE06's energy and levels on r²SCAN+rVV10's orbitals, without self-consistency. There is no vibrational energy, substrate or electrode. It began as the film that was found at that lattice with the help of the learned potential PET-MAD, whose search is in its own record, and r²SCAN+rVV10 then relaxed its atoms and its face's cell, with steps from PET-MAD. Areas are those before that, and its bonds are compared with the crystal's with that strain undone. Every atom was free, with no symmetry. The other functionals' values are single points on that structure and on its crystal's. By our own marks, a film keeps its phase if at most a twentieth of its middle layers' bonds break, as few are new, and as vectors they lie within 0.35 Å of the crystal's on average. A bond that moves by over 1.2 Å counts as broken.", "known_errors": ["r²SCAN+rVV10's bare surface energies, as means over Wulff shapes, against 17 measured on oxides, nearly all by calorimetry on powders: 28% off on average (our mark is 25%), and 7 are too large in size; the changes between them are 79% off (mark 50%), and 37 of 49 go the right way. This missed our marks. The measurements disagree too: monoclinic ZrO2 has 3.45 J/m² by its heat of solution (Radha et al., 2009), and 1.93 by that of adsorbing water (Drazin and Castro, 2015).", "r²SCAN+rVV10's shifts of the outer atoms, against 18 from diffraction on TiO2, Al2O3, MgO and ZnO: 64% off on average (our mark is 40%), and 12 are too large in size; 16 of 18 have the right sign. This missed our marks.", "The crystals' ionisation energies in HSE06, one-shot or self-consistent, against 9 from photoemission on oxides and GaN: 7% off on average (our mark is 10%), and 3 are too large in size; the changes between them are 71% off (mark 50%), and 24 of 27 go the right way. This missed our marks.", "A search with twice the effort, from another seed, found a lower form, by over 0.02 J/m², in 0 of 40 bare films that keep their phase. The largest gain was 0.00 J/m², or 0% of their mean surface energy.", "The records give the forms so found, but a film with no such start may have missed as much.", "In PBEsol, Quantum ESPRESSO's energies for each area differ from VASP's by 1.1% on average, in 82 of our bare films.", "On average over the 83 of our bare TiO2 films that had both, one-shot HSE06 differs from self-consistent HSE06 by 1.2% in the energy for each area, -0.04 eV (-0.4%) in the ionisation energy and +0.40 eV (+10.1%) in the gap.", "All these functionals put the anatase, brookite and α-PbO₂-type crystals under rutile, but calorimetry has the first two 27 and 7 meV per cation over it (Ranade et al., 2002), so comparisons of TiO2's phases are biased against rutile."], "thickness_at_the_crystal's_density_nm": 1.49, "r²SCAN+rVV10_phase": "Of the 36 bonds that its middle has as cut, it has broken 0, and it has made 0 new. As vectors they lie 0.12 Å from the crystal's. The coordination there is 5.9. So it keeps its phase.", "energies": {"about": "The film's energy over that of its crystal, for the area of its two faces, so it's their mean.", "surface_energy_J_per_m2": {"r²SCAN+rVV10": 1.462, "r²SCAN": 1.239, "PBEsol": 1.128, "LDA": 1.359, "one-shot HSE06": 1.103, "HSE06": 1.115, "spread_as_percent_of_the_main_value": 25}, "the_compound's_usual_phase": "rutile (P4₂/mnm)", "the_film's_energy_over_that_phase's_crystal_meV_per_cation": {"r²SCAN+rVV10": 380.0, "r²SCAN": 322.1, "PBEsol": 293.2, "LDA": 353.3, "one-shot HSE06": 286.8, "HSE06": 290.0}}, "r²SCAN+rVV10_stress": {"principal_strains_percent": [-0.02, -0.17], "energy_gained_by_freeing_the_lattice_meV_per_cation": 0.0}, "levels_eV": {"the_top's_vacuum_over_the_bottom's": {"r²SCAN+rVV10": 0.0, "r²SCAN": 0.0, "PBEsol": 0.0, "LDA": 0.0, "HSE06": 0.0}, "about_the_edges": "Against the vacuum beside each face. The film's own edges are its last filled and first empty levels, wherever in the film they lie. The crystal's edges are those of the bulk, placed by the mean potential at the middle layers' cations, so they leave out surface states and confinement.", "the_film's_own_edges": {"r²SCAN+rVV10": {"top": {"ionisation_energy": 6.98, "electron_affinity": 4.58}, "bottom": {"ionisation_energy": 6.98, "electron_affinity": 4.58}, "gap": 2.4}, "one-shot HSE06": {"top": {"ionisation_energy": 7.68, "electron_affinity": 3.67}, "bottom": {"ionisation_energy": 7.68, "electron_affinity": 3.67}, "gap": 4.0}, "HSE06": {"top": {"ionisation_energy": 7.7, "electron_affinity": 4.11}, "bottom": {"ionisation_energy": 7.7, "electron_affinity": 4.11}, "gap": 3.59}}, "the_crystal's_edges": {"r²SCAN+rVV10": {"top": {"ionisation_energy": 6.89, "electron_affinity": 4.69}, "bottom": {"ionisation_energy": 6.9, "electron_affinity": 4.7}, "gap": 2.2}, "one-shot HSE06": {"top": {"ionisation_energy": 7.58, "electron_affinity": 3.77}, "bottom": {"ionisation_energy": 7.58, "electron_affinity": 3.78}, "gap": 3.81}, "HSE06": {"top": {"ionisation_energy": 7.6, "electron_affinity": 4.22}, "bottom": {"ionisation_energy": 7.6, "electron_affinity": 4.23}, "gap": 3.38}}}, "r²SCAN+rVV10_structure": {"about": "Coordinations are Hoppe's effective ones, with their weighted bond lengths. An anion's charge is Bader's, with its hydrogens'. A face's anions are those down to 1.2 Å under its outer layer of cations.", "space_group_within_0.05_A": "P2_1/c", "its_cut_leaves_two_like_faces": true, "the_crystal": {"coordination": 6.0, "bond_A": 1.954, "bader_charge_e": 2.37, "anions": ["4 O on 3 cations at 1.95 Å, -1.18 e"]}, "layers_of_cations_from_the_top": {"coordination": [4.3, 5.8, 5.9, 5.9, 5.8, 4.3], "bond_A": [1.877, 1.942, 1.949, 1.949, 1.942, 1.877], "bader_charge_e": [2.29, 2.35, 2.36, 2.36, 2.35, 2.29]}, "spacings_between_them_A": [2.35, 2.565, 2.422, 2.565, 2.35], "their_changes_from_the_crystal's_percent": [-5.3, 3.4, -2.4, 3.4, -5.3], "each_face's_anions_and_any_foreign_ones_inside": {"top": ["2 O on 2 cations at 1.84 Å, -1.10 e", "2 O on 3 cations at 2.01 Å, -1.21 e"], "bottom": ["2 O on 2 cations at 1.84 Å, -1.10 e", "2 O on 3 cations at 2.01 Å, -1.21 e"]}, "cell_A": [[4.576, 0.0, 0.0], [0.0, 5.45, 0.0], [0.0, 0.0, 27.9]], "fractional_positions": {"O": "0.2882 0.7168 0.7484; 0.2131 0.2168 0.7483; 0.6984 0.1480 0.6964; 0.8030 0.6481 0.6963; 0.2010 0.9272 0.6594; 0.3012 0.4274 0.6594; 0.8056 0.3552 0.6063; 0.6966 0.8554 0.6063; 0.3073 0.1357 0.5720; 0.1942 0.6358 0.5719; 0.6971 0.5653 0.5176; 0.8045 0.0655 0.5176; 0.1975 0.3399 0.4824; 0.3050 0.8401 0.4824; 0.8078 0.7696 0.4281; 0.6947 0.2697 0.4280; 0.3055 0.5501 0.3937; 0.1965 0.0502 0.3937; 0.7010 0.9781 0.3406; 0.8011 0.4783 0.3406; 0.1992 0.7574 0.3037; 0.3037 0.2574 0.3036; 0.7890 0.1886 0.2517; 0.7139 0.6887 0.2516", "Ti": "0.0514 0.9523 0.7196; 0.4502 0.4527 0.7195; 0.5303 0.1337 0.6354; 0.9715 0.6340 0.6353; 0.0213 0.3549 0.5434; 0.4807 0.8552 0.5434; 0.5214 0.5503 0.4566; 0.9807 0.0506 0.4566; 0.0306 0.7714 0.3647; 0.4717 0.2717 0.3646; 0.5519 0.9528 0.2805; 0.9507 0.4531 0.2804"}}, "run_times": ["a crystal's r²SCAN+rVV10 relaxation in VASP, with steps from PET-MAD (6 atoms): 218 s on 8 vCPUs (AMD EPYC).", "a search of the faces with the learned potential PET-MAD, 2 runs (36 atoms): 163 to 365 s each on 16 vCPUs (AMD EPYC, Intel Xeon).", "a film's r²SCAN+rVV10 relaxation in VASP, with steps from PET-MAD, 4 runs (36 atoms): 621 to 931 s each on 16 vCPUs (AMD EPYC, Intel Xeon).", "relaxations with the learned potential PET-MAD (36 atoms): 23 s on 8 vCPUs (Intel Xeon).", "a film's single points in VASP, in r²SCAN+rVV10, r²SCAN, PBEsol and the LDA, with Bader's charges by critic2 (36 atoms): 833 s on 16 vCPUs (AMD EPYC).", "a film's one-shot HSE06 single point in VASP, after one in r²SCAN+rVV10 (36 atoms): 590 s on 16 vCPUs (AMD EPYC).", "a film's HSE06 single point in VASP, after one in r²SCAN+rVV10 (36 atoms): 7,012 s on 32 vCPUs (AMD EPYC).", "a crystal's single points in VASP, in r²SCAN+rVV10, r²SCAN, PBEsol and the LDA, with Bader's charges by critic2, 2 runs (6 atoms): 161 to 170 s each on 8 vCPUs (AMD EPYC).", "a crystal's one-shot HSE06 single point in VASP, after one in r²SCAN+rVV10, 2 runs (6 atoms): 209 to 351 s each on 8 vCPUs (AMD EPYC).", "a crystal's HSE06 single point in VASP, after one in r²SCAN+rVV10 (6 atoms): 2,402 s on 16 vCPUs (AMD EPYC).", "a crystal's HSE06 single point in VASP, after one in r²SCAN+rVV10 (6 atoms): 2,179 s on 32 vCPUs (AMD EPYC)."]}